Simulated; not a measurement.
{"formula": "MgBe2Se3", "space_group": "Cc", "property": "Seebeck coefficient against doping and temperature", "of": {"carriers": "holes"}, "method": {"name": "Boltzmann equation at a constant relaxation time, on HSE06's bands with spin–orbit coupling, as our own script fitted them to its levels and r²SCAN's", "program": "The DFT code and BoltzTraP2 26.3.1", "known_error": "In our only tests with gaps over 1 eV in r²SCAN, on three oxides and TiCoSb, whose gaps reach 2.2 eV, it fell short of all 14 measured coefficients, typically by a third."}, "notes": ["BoltzTraP2 interpolated the bands from 296 k-points that symmetry leaves distinct, and misses further points near the edges by about 1 meV.", "Each mass is that of one parabolic band with as many holes and the same conductivity or Seebeck coefficient.", "The values without an axis are for grains of all orientations side by side. In so low a symmetry the axes are the conductivity's principal ones, which are found anew at each doping and temperature.", "While one sign of carrier conducts, the coefficient depends on how the relaxation time changes with energy, and not on its length. The second set of values has scattering in proportion to the density of states, which in doped crystals missed measurements by more, nearly always falling short, and sometimes had the wrong sign.", "Doping only moves the Fermi level in the static crystal's bands, which is crude at 10²¹ per cm³. Phonon drag and polarons are left out, and whether the crystal can be so doped or so heated isn't calculated.", "The remaining notes are on the crystal's structure and ground state.", "The gap in r²SCAN is typically 20 to 30% too narrow, by our tests."], "structure": {"cell": {"a": 6.624, "b": 11.589, "c": 6.565, "beta": 108.44}, "sites": [["Mg", "4a", 0, 0.0877, 0], ["Be", "4a", 0.0024, 0.4167, 0.9946], ["Be", "4a", 0.4961, 0.2431, 0.9937], ["Se", "4a", 0.3549, 0.3986, 0.0964], ["Se", "4a", 0.3594, 0.2315, 0.6274], ["Se", "4a", 0.4054, 0.0803, 0.1305]], "relaxed_in": "r²SCAN", "starting_structure": "a calculated one from the Alexandria database"}, "values": {"net_doping_per_cm3": [1e+18, 1e+19, 1e+20, 1e+21], "seebeck_coefficient_microvolt_per_K": {"300 K": [494, 303, 147, 50], "600 K": [620, 423, 238, 94], "900 K": [687, 489, 296, 129]}, "seebeck_coefficient_with_scattering_by_density_of_states_microvolt_per_K": {"300 K": [393, 206, 78, 20], "600 K": [522, 327, 154, 42], "900 K": [595, 398, 210, 65]}, "seebeck_coefficient_by_axis_microvolt_per_K": {"best conducting": {"300 K": [471, 280, 132, 48], "600 K": [602, 405, 224, 89], "900 K": [673, 476, 284, 123]}, "second": {"300 K": [518, 326, 160, 52], "600 K": [637, 439, 250, 100], "900 K": [700, 502, 308, 138]}, "third": {"300 K": [524, 331, 159, 51], "600 K": [634, 437, 246, 94], "900 K": [693, 495, 300, 127]}}, "conductivity_over_relaxation_time_1e18_per_ohm_m_s": {"300 K": [0.037, 0.36, 3.3, 27], "600 K": [0.032, 0.32, 3.1, 26], "900 K": [0.029, 0.28, 2.8, 24]}, "conductivity_over_relaxation_time_by_axis_1e18_per_ohm_m_s": {"best conducting": {"300 K": [0.06, 0.58, 4.6, 32], "600 K": [0.043, 0.43, 4.0, 31], "900 K": [0.036, 0.36, 3.5, 28]}, "second": {"300 K": [0.027, 0.27, 2.8, 26], "600 K": [0.027, 0.27, 2.7, 26], "900 K": [0.026, 0.26, 2.6, 24]}, "third": {"300 K": [0.024, 0.24, 2.6, 23], "600 K": [0.025, 0.25, 2.5, 22], "900 K": [0.023, 0.23, 2.3, 20]}}, "fermi_level_below_the_valence_band_top_eV": {"300 K": [-0.08, -0.01, 0.07, 0.25], "600 K": [-0.23, -0.11, 0.03, 0.24], "900 K": [-0.4, -0.22, -0.04, 0.21]}, "conductivity_mass_in_electron_masses": {"300 K": [0.76, 0.78, 0.85, 1.0], "600 K": [0.88, 0.89, 0.92, 1.1], "900 K": [0.99, 0.99, 1.0, 1.2]}, "seebeck_mass_in_electron_masses": {"300 K": [1.0, 1.0, 1.3, 1.7], "600 K": [1.3, 1.3, 1.4, 1.7], "900 K": [1.5, 1.5, 1.5, 1.6]}, "highest_power_factor_over_relaxation_time_1e10_W_per_m_K2_s": {"300 K": 7.8, "600 K": 24, "900 K": 41}, "doping_at_that_power_factor_per_cm3": {"300 K": 3e+20, "600 K": 6e+20, "900 K": 8e+20}, "seebeck_coefficient_at_that_power_factor_microvolt_per_K": {"300 K": 98, "600 K": 122, "900 K": 146}, "with_a_coefficient_of_at_least_100_microvolt_per_K": {"highest_power_factor_over_relaxation_time_1e10_W_per_m_K2_s": {"300 K": 7.8}, "doping_at_that_power_factor_per_cm3": {"300 K": 2e+20}, "seebeck_coefficient_at_that_power_factor_microvolt_per_K": {"300 K": 101}}, "gap_of_these_bands_eV": 3.43}, "ground_state": {"method": "r²SCAN", "program": "dft", "energy_above_hull_meV_per_atom": 51, "magnetic_order": "none"}, "notes_on_the_results": {"notes": ["The bands are r²SCAN's, corrected by a fit to HSE06's own levels at 40 k-points. Near the edges the fit misses a point that is left out of it by about 2 meV, on average.", "The bands have a gap of 3.43 eV, against a gap of 3.06 eV in r²SCAN with spin–orbit coupling.", "Within 0.3 eV of their top, the valence bands have maxima at Γ (one valley) and at Γ (one valley, 0.05 eV lower).", "The highest power factor is sought among the dopings of 10¹⁷ to 10²¹ per cm³ that give the coefficient the carriers' own sign, and leave the Fermi level within 0.5 eV of the gap. At 300 K its coefficient is under 100 μV/K in size, so the carriers' own conduction of heat would leave a poor thermoelectric."]}, "run_times": {"this_property": ["r²SCAN+SOC single point with band energies, 5 runs (12 atoms, 36 k-points): from 12 s (bands at 10 k-points) to 38 s (bands at 82 k-points) on 16 vCPUs (AMD EPYC), summing to 2.5 min.", "Gaussian-process model of a hybrid's correction to the bands, 3 runs: 2 s each on 4 vCPUs (AMD EPYC), summing to 6 s.", "HSE06+SOC single point with band energies, 3 runs (12 atoms, 3×3×3 k-mesh, light settings): from 2.2 min (bands at 9 k-points) to 2.8 min (bands at 12 k-points) on 16 vCPUs (AMD EPYC), summing to 7.2 min.", "BoltzTraP2, band interpolation and Boltzmann transport (12 atoms, 16 bands, 296 irreducible k-points): 9 s on 4 vCPUs (AMD EPYC).", "BoltzTraP2, band interpolation and search for valleys (12 atoms, 16 bands, 296 irreducible k-points): 5 s on 4 vCPUs (AMD EPYC).", "Together these used 2.6 vCPU-hours."]}}